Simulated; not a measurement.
{"formula": "SrIn2Ga", "space_group": "Amm2", "property": "electric field gradients and quadrupole couplings", "method": {"name": "r²SCAN", "program": "dft", "known_error": "In our tests on 74 crystals, 83 quadrupole couplings of various elements lay typically 10% from the measured ones, and within 25% four times in five, though small ones can be far off."}, "notes": ["The gradients are for atoms at rest. Vzz is the tensor's principal value of largest size. A coupling is the size of eQVzz/h, for the isotope's tabulated quadrupole moment Q (Stone, IAEA, INDC(NDS)-0833, 2021). A site's number counts its element's sites in the structure's order.", "Spin–orbit coupling is left out, which can move the gradients at and beside In. In our tests it moved some heavy elements' by next to nothing, and Bi's in Bi₂Se₃ by over half."], "caution": "Some of these results are doubtful; see the notes after them.", "values": {"sites": {"Sr1": {"Vzz_1e21_V_per_m2": 2.31, "asymmetry": 0.03, "isotope": "87Sr", "quadrupole_coupling_size_MHz": 17.0, "highest_NQR_line_MHz": 2.84}, "Sr2": {"Vzz_1e21_V_per_m2": 1.47, "asymmetry": 0.23, "isotope": "87Sr", "quadrupole_coupling_size_MHz": 10.8, "highest_NQR_line_MHz": 1.8}, "In1": {"Vzz_1e21_V_per_m2": 2.07, "asymmetry": 0.62, "isotope": "115In", "quadrupole_coupling_size_MHz": 38.7, "highest_NQR_line_MHz": 6.25}, "In2": {"Vzz_1e21_V_per_m2": -1.13, "asymmetry": 0.11, "isotope": "115In", "quadrupole_coupling_size_MHz": 21.0, "highest_NQR_line_MHz": 3.5}, "In3": {"Vzz_1e21_V_per_m2": 2.55, "asymmetry": 0.9, "isotope": "115In", "quadrupole_coupling_size_MHz": 47.6, "highest_NQR_line_MHz": 7.39}, "Ga": {"Vzz_1e21_V_per_m2": 1.38, "asymmetry": 0.47, "Vzz_axis": "at 78° to its shortest bond (to Ga)", "isotope": "69Ga", "quadrupole_coupling_size_MHz": 5.71, "highest_NQR_line_MHz": 2.95}}}, "structure": {"cell": {"a": 7.397, "b": 4.841, "c": 11.905}, "sites": [["Sr", "2a", 0, 0, 0], ["Sr", "2b", 0.5, 0, 0.1767], ["In", "2a", 0, 0, 0.2869], ["In", "2b", 0.5, 0, 0.8797], ["In", "4c", 0.2983, 0, 0.4754], ["Ga", "4c", 0.1899, 0, 0.7063]], "relaxed_in": "r²SCAN", "starting_structure": "a calculated one from the Alexandria database"}, "ground_state": {"method": "r²SCAN", "program": "dft", "energy_above_hull_meV_per_atom": 102, "magnetic_order": "none"}, "notes_on_the_results": {"notes": ["By Löwdin's projections, Ga's p orbital along the axis of Vzz holds 0.65 electrons, and the two across it 0.69 each on average. These counts move charge from anions to cations, so they compare only between sites with like neighbours, and to about 0.03 electron. In our tests an imbalance of under 0.2 electron followed the gradient poorly.", "At Sr1, Sr2, In1, In2 and In3, a coarser mesh of k-points may change the gradient by up to a quarter, or by 0.04 × 10²¹ V/m² where it is small.", "Where the asymmetry is near 1, Vzz's sign and axis say little."]}, "run_times": {"this_property": ["r²SCAN single point with electric field gradients, 2 runs (8 atoms): 17 s (960 k-points) and 27 s (1,920 k-points) on 16 vCPUs (AMD EPYC).", "r²SCAN single point (8 atoms, 480 k-points): 48 s on 4 vCPUs (AMD EPYC).", "Together these used 15 vCPU-minutes."]}}